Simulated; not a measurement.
{"formula": "AgClF2", "space_group": "P-1", "property": "Bader charges", "method": {"name": "r²SCAN+rVV10, with Bader's analysis of the density", "program": "our DFT code", "known_error": "In our tests on over 100 crystals, our DFT code's and VASP's mean charges of an element differed by 0.01 e in the median, and by about 0.3 e at most, in perchlorates, where our DFT code's match a calculation with all the electrons."}, "notes": ["A Bader charge is not an oxidation state: in a salt it's usually smaller, and in an alloy it also counts how the atoms share the space.", "Our own script averages the atoms' charges, and gives any maximum of the density on a bond between two like atoms of a non-metal or metalloid to those atoms.", "The remaining notes are on the crystal's structure and ground state.", "Without a U, the gap in r²SCAN+rVV10 of a compound with moments on an open d shell can be several times too narrow.", "r²SCAN+rVV10 can choose the wrong magnetic order, or give one to a crystal that really has none."], "structure": {"cell": {"a": 3.76, "b": 6.024, "c": 7.694, "alpha": 107.32, "beta": 101.09, "gamma": 98.03}, "sites": [["Ag", "2i", 0.2453, 0.2458, 0.4901], ["Cl", "2i", 0.3969, 0.906, 0.0727], ["F", "2i", 0.1469, 0.8684, 0.3764], ["F", "2i", 0.3501, 0.6136, 0.6277]], "relaxed_in": "r²SCAN+rVV10", "starting_structure": "a calculated one from the Alexandria database"}, "values": {"mean_charges_e": {"Ag": 1.24, "Cl": 0.02, "F": -0.63}, "mean_basin_volumes_Å3": {"Ag": 16.8, "Cl": 27.3, "F": 13.9}}, "ground_state": {"method": "r²SCAN+rVV10", "program": "our DFT code", "energy_above_hull_meV_per_atom": 104, "magnetic_order": "antiferromagnetic"}, "notes_on_the_results": {"notes": ["The basins leave out 10% of the cell, where the density is under 0.001 electrons per bohr³."]}, "run_times": {"this_property": ["Our DFT code, r²SCAN+rVV10 single point with Bader charges (8 atoms, 270 k-points, spin-polarised): 77 s on 16 vCPUs (Intel Xeon)."]}}